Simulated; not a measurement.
{"formula": "BaGa2(P2O7)2", "space_group": "P-1", "property": "refractive index and optical absorption", "method": {"name": "r²SCAN by independent particles, moved to HSE06's gap, without excitons, local fields, phonons or spin–orbit coupling", "program": "dft", "known_error": "In our tests on 54 crystals with direct gaps over 1.2 eV, it missed the refractive index measured below the gap by 3% on average, while Abbe numbers were about a quarter too high, and absorption near the edge was often only half the measured."}, "notes": ["The onsets share the error of HSE06's gap. In our tests on 19 crystals other than halides to which it gave over 6 eV, HSE06 missed the measured gap, mostly an edge of absorption, by 0.65 eV on average, and was usually too narrow.", "The remaining notes are on the crystal's structure and ground state.", "The gap in r²SCAN is typically 20 to 30% too narrow, by our tests."], "values": {"refractive_index_at_long_wavelengths": 1.62, "electronic_permittivity": 2.62, "refractive_index_at_589_nm": 1.63, "refractive_index_at_589_nm_by_polarisation": {"at 34° from c": 1.62, "at 35° from b": 1.63, "at 48° from a": 1.64}, "birefringence_at_long_wavelengths": 0.02, "birefringence_at_589_nm": 0.021, "abbe_number": 79, "onset_of_direct_absorption_at_1_per_μm_eV": 7.67, "onset_above_band_gap_eV": 0.72, "onset_of_direct_absorption_at_10_per_μm_eV": 8.41, "direct_absorption_at_589_nm_per_μm": 0, "efficiency_of_an_ideal_solar_cell_0.5_μm_thick_by_direct_absorption_percent": 0.0}, "structure": {"cell": {"a": 6.104, "b": 6.173, "c": 7.823, "alpha": 96.6, "beta": 101.47, "gamma": 105.29}, "sites": [["Ba", "1a", 0, 0, 0], ["Ga", "2i", 0.3752, 0.6915, 0.2285], ["P", "2i", 0.1827, 0.4641, 0.8071], ["P", "2i", 0.4813, 0.2451, 0.3361], ["O", "2i", 0.0678, 0.6828, 0.2672], ["O", "2i", 0.2157, 0.6416, 0.9695], ["O", "2i", 0.2574, 0.6038, 0.6573], ["O", "2i", 0.3134, 0.3637, 0.2401], ["O", "2i", 0.3338, 0.3047, 0.841], ["O", "2i", 0.4316, 0.0159, 0.2172], ["O", "2i", 0.4672, 0.232, 0.5233]], "relaxed_in": "r²SCAN", "starting_structure": "a guess, made by putting other elements into another crystal's structure, and relaxing or resizing it with learned potentials"}, "ground_state": {"method": "r²SCAN", "program": "dft", "energy_above_hull_meV_per_atom": 0, "magnetic_order": "none"}, "notes_on_the_results": {"notes": ["Every transition is moved up by 1.18 eV, which makes the least direct gap 7.07 eV, as in HSE06. The band gap in HSE06 is 6.95 eV, and without phonons nothing is absorbed between the two.", "The transition across r²SCAN's least direct gap, at Γ, is forbidden or nearly so: its Kane energy 2|p|²/m is under 0.01 eV. The first transition at that point whose mean Kane energy is 1 eV or more lies 1.25 eV higher.", "Direct absorption that is under 1 per μm, but can still matter in a thick piece, begins at the least direct gap of 7.07 eV.", "Some polarisation reaches 1 per μm at 7.49 eV, and at 7.98 eV all of them do, a spread of 0.49 eV. The first polarisation lies at 25° from b and the last at 15° from c, 88° apart.", "Up to 14 eV, the mean ε₂, smoothed, has a peak of 3.3 at 12.2 eV."]}, "run_times": {"this_property": ["HSE06 single point with band energies (21 atoms, 18 k-points, bands at 7 k-points): 20 s on 16 vCPUs (AMD EPYC).", "r²SCAN single point with independent-particle optics, 2 runs (21 atoms, 75 k-points): 14 s (1 k-point for the optics, 47 empty bands) and 2.4 min (70 empty bands) on 16 vCPUs (AMD EPYC).", "Together these used 47 vCPU-minutes."]}}